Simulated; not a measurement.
{"formula": "CoAs3", "space_group": "Im-3", "property": "the electronic and static permittivities, Born charges and optical vibrations at Γ", "method": {"name": "the dielectric response, starting from the crystal as relaxed in r²SCAN", "program": "our DFT code", "as_run": ["Our DFT code calculated the response to a field and the vibrations at Γ by perturbation theory in r²SCAN, for the relaxed crystal. The k-mesh may be coarse for the vibrations. It wasn't refined further, since a small error in their forces would change the static permittivity by under 4%."], "in_general": "Perturbation theory gives the electronic permittivity and, except in most magnets, the Born charges. Where it can't take the ground state's functional, another stands in. Harmonic vibrations give the ions' part. Against measurements, r²SCAN's electronic permittivity was typically 5% off (HSE06's 2%), at worst 31% high or 66% low, and the top frequency 3%. Across 120 crystals, r²SCAN's static permittivity was typically 4% off below 20, and 21% above. Our DFT code gives the electrons' response and force constants. A repeat uses VASP. Our own scripts take slopes where runs give only forces or Berry phases, impose symmetry and sum rules, find the modes, and apply Gonze and Lee's formulas.", "caveats": ["In our tests r²SCAN's ε∞ was 7% above measurement in GaAs, but 29% in Cu₂O, whose band edge has d states."]}, "notes": ["Our DFT code calculated the response to a field and the vibrations at Γ by perturbation theory in r²SCAN, for the relaxed crystal. The k-mesh may be coarse for the vibrations. It wasn't refined further, since a small error in their forces would change the static permittivity by under 4%."], "caution": "Some of these results are doubtful; see the notes after them.", "values": {"electronic_permittivity": null, "static_permittivity": null, "refractive_index": null, "birefringence": null, "lowest_optical_vibration_at_Γ_in_cm⁻¹": null, "highest_vibration_at_Γ_without_the_longitudinal_shift_in_cm⁻¹": null, "highest_vibration_at_Γ_with_the_longitudinal_shift_in_cm⁻¹": null}, "structure": {"cell": {"a": 8.201}, "sites": [["Co", "8c", 0.25, 0.25, 0.25], ["As", "24g", 0, 0.1507, 0.3418]], "relaxed_in": "r²SCAN", "starting_structure": "a measured one from the Crystallography Open Database"}, "notes_on_the_results": {"notes": ["This tool's values are printed only as calculated, and are too unsure to count as results. In r²SCAN the least direct gap is only 0.18 eV, under our limit of 0.3 eV, below which the response to a field may not be converged. The response to a field didn't converge with the k-points. Our DFT code puts the error of ε∞ at 33.", "Electronic permittivity ε∞, with the ions held: 22.24. Well below the gap and above the vibrations, the mean gives a refractive index of 4.716. In r²SCAN, whose gaps are usually too narrow, the least direct gap is only 0.18 eV, so the index and the figures that follow from it may be too large. In our tests r²SCAN's ε∞ was 7% above measurement in GaAs, but 29% in Cu₂O, whose band edge has d states.", "Born charges in e, as means over directions: Co −5.02, As +1.67 (principal values +1.10, +1.57 and +2.35).", "Static permittivity, with the ions free and the cell held: 27.7. Of the 5.41 that the ions add to the mean, 2.41 comes from the vibration at 290 cm⁻¹ (kinetic energy 79% Co and 21% As), 1.38 from that at 319 cm⁻¹ (75% Co and 25% As) and 1.21 from that at 168 cm⁻¹ (86% As and 14% Co). The polar vibrations' mean frequency, weighted by what each adds and taken over inverse squares, is 241 cm⁻¹. That leaves out those under 168 cm⁻¹, which together add only 0.09.", "Optical vibrations at Γ, without the longitudinal shift, run from 124 to 319 cm⁻¹, and number 45. The lowest one's kinetic energy is 98% As, and the highest one's 75% Co and 25% As. With the field that a long polar wave brings, the highest frequency in any direction is 334 cm⁻¹."], "on_the_method": {"caveats": ["This tool's values are printed only as calculated, and are too unsure to count as results.", "In r²SCAN, whose gaps are usually too narrow, the least direct gap is only 0.18 eV, so the index and the figures that follow from it may be too large."]}}, "run_times": {"this_calculation": ["Our DFT code, r²SCAN DFPT Γ-point phonons, permittivity and Born charges with their ground state (16 atoms, 6×6×6 k-mesh, 10×10×10 k-mesh for the field's response in a reduced basis): 8.7 min on 32 vCPUs (AMD EPYC).", "Our DFT code, r²SCAN DFPT permittivity and Born charges with their ground state (16 atoms, 500 k-points, 720-point k-mesh for the field's response in a reduced basis): 7.3 min on 32 vCPUs (AMD EPYC).", "Together these used 8.6 vCPU-hours."]}}